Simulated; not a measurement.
{"formula": "MgPtAu6", "space_group": "I4/mmm", "property": "relaxed structure and formation energy", "method": {"name": "r²SCAN", "program": "dft", "known_error": "On alloys and other crystals with few anions or none in our tests, it missed measured formation enthalpies by 0.05 eV per atom and volumes by 1.5% on average. Its competing phases and elements may have used any of our builds. Put on one zero, their energies agreed within 0.13 meV per atom in nine of ten, but about one magnetic run in fifty ended in another state."}, "notes": ["A learned potential took the relaxation's first steps, and DFT finished it. No distortion of lower symmetry was looked for, except any that an order of spins or orbitals brings, so the crystal may be unstable against one.", "The values with spin–orbit coupling rest on a further run, with no atom moved. All the others leave it out.", "The hull is built from a list of measured and predicted phases of these elements, in the same method. Most of those were relaxed by a learned potential and then loosely by DFT, which in a few left the potential's cell as it was.", "In our tests the cohesive energies of 22 transition metals missed by 0.4 eV per atom on average, and a compound carries its elements' errors in proportion.", "The states at the Fermi level are averaged over about 0.1 eV.", "A label such as Au1 counts that element's sites, in the structure's order.", "The formation energy is relative to hcp Mg, fcc Pt and fcc Au.", "Our list of phases has no other structure of this formula, so none was compared."], "values": {"formation_energy_eV_per_atom": -0.242, "energy_above_hull_meV_per_atom": 18, "cohesive_energy_eV_per_atom": 3.73, "band_gap_eV": 0.0, "states_at_fermi_level_per_eV_per_atom": 0.29, "unenhanced_sommerfeld_coefficient_mJ_per_K2_per_mol_of_atoms": 0.69, "density_g_per_cm3": 17.03, "volume_Å3_per_atom": 17.07, "magnetic_order": "none", "formation_energy_with_spin_orbit_eV_per_atom": -0.239, "band_gap_with_spin_orbit_eV": 0.0, "states_at_fermi_level_with_spin_orbit_per_eV_per_atom": 0.31, "dimensions_of_bonding": 3, "is_polar": false, "nearest_neighbours_Å": {"Au–Au": 2.85, "Mg–Pt": 2.85}, "neighbours": {"Mg": "4 Pt at 2.85 Å and 8 Au at 2.85 Å [cuboctahedron]", "Pt": "4 Mg at 2.85 Å and 8 Au at 2.85 Å [cuboctahedron]", "Au1": "12 Au (4 at 2.86, 4 at 2.91 and 4 at 3.04 Å) [cuboctahedron]", "Au2": "8 Au (4 at 2.85, 2 at 2.91 and 2 at 3.04 Å), 2 Mg at 2.85 Å and 2 Pt at 2.85 Å [cuboctahedron]"}, "lowest_mixture_of_other_formulas": [{"formula": "MgPtAu2", "space_group": "P4/mmm", "share_of_atoms": 0.5, "formation_energy_eV_per_atom": -0.52, "structure_is_from": "Alexandria"}, {"formula": "Au", "share_of_atoms": 0.5}], "energy_above_that_mixture_meV_per_atom": 18}, "structure": {"cell": {"a": 4.032, "c": 16.806}, "sites": [["Mg", "2a", 0, 0, 0], ["Pt", "2b", 0, 0, 0.5], ["Au", "4e", 0, 0, 0.2552], ["Au", "8g", 0, 0.5, 0.1201]], "relaxed_in": "r²SCAN", "before_relaxation": {"source": "a calculated one from the Alexandria database", "space_group": "I4/mmm", "cell": {"a": 4.111, "c": 16.624}, "sites": [["Mg", "2a", 0, 0, 0], ["Pt", "2b", 0, 0, 0.5], ["Au", "4e", 0, 0, 0.2535], ["Au", "8g", 0, 0.5, 0.1206]]}}, "notes_on_the_results": {"notes": ["The relaxed crystal is itself among the listed phases, one from Alexandria.", "No lower state came from starting with parallel or opposed spins."]}, "run_times": {"relaxation_and_ground_state": ["The learned potential PET-MAD, first guess at the structure, which DFT may not use (8 atoms): 12 s on 4 vCPUs (AMD EPYC).", "r²SCAN single point, 8 runs: from 7 s (8 atoms, 243 k-points, light settings) to 31 s (16 atoms, 144 k-points, spin-polarised, light settings) on 4 vCPUs (AMD EPYC), summing to 1.8 min.", "r²SCAN single point, 2 runs (16 atoms, 144 k-points, spin-polarised, light settings): 14 s each on 16 vCPUs (AMD EPYC).", "r²SCAN relaxation, 2 runs (8 atoms): 9 s (675 k-points, 5 steps) and 10 s (400 k-points, 6 steps) on 16 vCPUs (AMD EPYC).", "r²SCAN single point with band energies (8 atoms, 400 k-points, bands at 157 k-points): 25 s on 4 vCPUs (AMD EPYC).", "r²SCAN single point with density of states (8 atoms, 147 k-points, 1,176-point k-mesh for the density of states): 17 s on 4 vCPUs (AMD EPYC).", "r²SCAN+SOC single point with density of states (8 atoms, 147 k-points, 1,176-point k-mesh for the density of states): 20 s on 16 vCPUs (AMD EPYC).", "Together these used 29 vCPU-minutes."]}}